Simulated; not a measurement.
{"formula": "La5Sb3Br", "space_group": "P6_3/mcm", "property": "surface energy and work function", "of": {"face": "(1 0 -1 0)", "terminations": ["LaSbBr, with La at 2.30 Å beneath it as cut", "La, with La at 0.48 Å and Sb at 0.89 Å beneath it as cut"]}, "method": {"name": "r²SCAN+rVV10 on a slab", "program": "dft", "known_error": "In our r²SCAN tests, work functions were 0.2 eV too low on average and up to 0.7 (37 faces of 16 crystals), and five elements' mean surface energies within 21% of measurement; compounds' are untested."}, "notes": ["The slab was started in the crystal's magnetic order, and no other was tried at the face.", "The surface stress is rough: in our test on one face of a metal, it went from 0.8 to 1.9 N/m with the mesh and the thickness.", "The cut breaks 12.3 La–Sb (3.29 to 3.45 Å), 6.1 La–Br (3.15 Å) and 6.1 La–La (3.91 Å) bonds per nm², for the two new faces together.", "The slab's two sides differ, so its energy and stress are their means, and any pair of numbers is in the order of the terminations.", "The slab is bare and stoichiometric. A learned potential (PET-OMat) chose its cut and starting positions, from which r²SCAN+rVV10 relaxed it, with its middle held. A reconstruction may have been missed, and no other thickness was tried.", "The values leave out spin–orbit coupling."], "values": {"mean_surface_energy_J_per_m2": 0.94, "work_function_eV": [2.91, 2.9], "mean_tensile_surface_stress_averaged_over_directions_N_per_m": 0.6, "outer_atoms_move_out_from_slab_middle_A": [{"Sb": -0.23, "La": -0.04, "Br": 0.19}, {"La": -0.12}]}, "structure": {"cell": {"a": 9.639, "c": 6.756}, "sites": [["La", "4d", "1/3", "2/3", 0], ["La", "6g", 0.2756, 0, 0.25], ["Sb", "6g", 0.6181, 0, 0.25], ["Br", "2b", 0, 0, 0]], "relaxed_in": "r²SCAN+rVV10", "starting_structure": "a calculated one from the Materials Project", "slab": {"atoms": 36, "thickness_A": 16.7, "surface_cell": {"a": 6.76, "b": 9.64, "gamma": 90.0}}}, "ground_state": {"method": "r²SCAN+rVV10", "program": "dft", "energy_above_hull_meV_per_atom": 0, "magnetic_order": "none"}, "run_times": {"this_property": ["The learned potential PET-OMat, first guess at the structure, which DFT may not use (18 atoms): 12 s on 4 vCPUs (Intel Xeon).", "The learned potential PET-OMat, screening and relaxations of candidate slabs, 3 runs (at most 96 atoms): from 52 s (1 face) to 2.5 min (12 faces) on 16 vCPUs, summing to 4.5 min.", "r²SCAN+rVV10 relaxation in a fixed cell, 4 runs (36 atoms, spin-polarised, cell with vacuum): from 4.7 min (16 k-points, 6 steps) to 18 min (24 k-points, 5 steps) on 16 vCPUs (Intel Xeon), summing to 40 min.", "r²SCAN+rVV10 relaxation in a fixed cell, 2 runs (72 atoms, spin-polarised, cell with vacuum): 14 min (12 k-points, 4 steps) and 15 min (8 k-points, 6 steps) on 32 vCPUs (Intel Xeon).", "r²SCAN+rVV10 single point, 16 runs (spin-polarised): from 3.5 min (36 atoms, 36 k-points, cell with vacuum) to 26 min (72 atoms, 24 k-points, cell with vacuum) on 16 vCPUs (Intel Xeon), summing to 3.0 h.", "Together these used 74 vCPU-hours.", "These runs were for 6 cuts of its faces together."]}}